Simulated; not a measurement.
{"formula": "Sr2RhTaO6", "space_group": "I4/m", "property": "point defect", "of": {"defect": "W on Ta's site"}, "method": {"name": "r²SCAN supercell at one k-point, searched from several starting structures in PBEsol, relaxed in VASP, given its energies by single points in our DFT code, corrected for its size, and set against HSE06's band edges", "program": "VASP 6.6.1 for the supercells' structures, with our DFT code for their energies, our DFT code for the band edges and the permittivity, and pydefect 0.10.1 for the correction", "known_error": "Twenty donors' levels were 0.15 eV from measured ones on average, but the seven deeper than 0.1 eV were 0.4 off and the worst 1.4; formation energies were 0.5 eV off for Schottky and Frenkel pairs, nearly all in halides, and a like calculation of neutral oxygen vacancies was 0.8 eV off. All those tests but the oxygen vacancies' had VASP's energies for the supercells, and not our DFT code's. The cells weren't relaxed again in our DFT code, which would usually change the energies only slightly. A capture's relaxation and emission peak are more sensitive to that."}, "notes": ["Charges from +1 to −1 were calculated, in a supercell of 60 atoms whose images lie 9.7 Å apart. There, at one mean-value k-point, away from Γ, VASP relaxed ten defect structures with PBEsol, and then, with r²SCAN, the best at each charge that the defect held. A relaxation stops, often at its first step in the second functional, once it is predicted to gain under 4 meV more in the first or 8 meV in the second, and that gain is counted. One that runs out of steps may have up to 50 meV left. The size correction (after Kumagai and Oba) uses a static permittivity of 18 to 21 by axis.", "Where W has a partly filled d or f shell, its levels are less sure, since r²SCAN misplaces such a shell.", "Spin–orbit coupling is left out, though it is strong in the 5d shell of W, so any level or spin that involves that shell is less sure.", "The remaining notes are on the crystal's structure and ground state.", "In our tests on compounds of Rh, Ir, Pd, Pt or Au with oxygen or a halogen, the gap in r²SCAN was typically 30 to 50% narrower than HSE06's, which may itself be too wide."], "caution": "Some of these results are doubtful; see the notes after them.", "structure": {"cell": {"a": 5.593, "c": 8.001}, "sites": [["Sr", "4d", 0, 0.5, 0.25], ["Rh", "2a", 0, 0, 0], ["Ta", "2b", 0, 0, 0.5], ["O", "4e", 0, 0, 0.2534], ["O", "8h", 0.2157, 0.2913, 0]], "relaxed_in": "r²SCAN", "starting_structure": "a calculated one, made by putting other elements into a structure from the Materials Project or the Crystallography Open Database and relaxing it with the learned potential PET-OMat"}, "values": {"host_band_gap_eV": 3.02, "stable_charges": [1, 0, -1], "transition_levels": [{"charges": "+1/0", "above_valence_band_eV": 2.33, "below_conduction_band_eV": 0.69}, {"charges": "0/-1", "above_valence_band_eV": 2.7, "below_conduction_band_eV": 0.32}], "formation_energy_with_fermi_level_at_valence_band_top_eV": {"+1": -1.04, "0": 1.29, "-1": 3.98}, "formation_energy_with_fermi_level_in_mid_gap_eV": 0.46, "growth_for_these_energies": {"favours_the_defect": "most", "chemical_potentials_from_elements_at_0_K_eV": {"W": -6.13, "Ta": -8.26}, "in_equilibrium_with": ["elemental Rh", "solid SrRh₂O₄ (structure by analogy)", "solid SrWO₄ from the Materials Project", "solid Sr₇W₄O₁₉ from the Materials Project"]}, "unpaired_electrons": {"+1": 0, "0": 1, "-1": 0}, "capture_of_a_carrier": {"charge_before": 0, "captures": "hole", "zero_phonon_line_eV": 2.33, "relaxation_energy_eV": 0.4, "mean_phonon_energy_meV": 59, "huang_rhys_factor": null, "classical_barrier_to_nonradiative_capture_eV": null, "emission_peak_if_radiative_eV": 1.93, "emission_width_at_300_K_eV": 0.4}}, "ground_state": {"method": "r²SCAN", "program": "our DFT code", "energy_above_hull_meV_per_atom": 0, "magnetic_order": "none"}, "notes_on_the_results": {"notes": ["Aligned by the mean electrostatic potential, HSE06's valence-band top lies 0.98 eV below r²SCAN's, and its conduction-band bottom 0.54 eV above r²SCAN's, whose gap is 1.50 eV with the supercell's settings. These values leave out spin–orbit coupling, which narrows the ground state's gap by 0.04 eV. Unless it is said below, a deep level stays put while those edges move, so its depth changes by that edge's shift.", "The formation energies and levels are from single points in our DFT code with r²SCAN, at the same k-point, on the structures that VASP relaxed: the perfect cell's and the defect's at charges of +1, 0 and −1, and also as the trapped electron distorts it. The elements' energies are our DFT code's too, as the chemical potentials are. The structures, the spins, the orbitals that decide which states count and the relaxation that follows a capture are VASP's. So are r²SCAN's own gap and band edges above, and the energy by which the perfect crystal traps a carrier, which therefore compares only roughly with the energies here.", "At a charge of +1, it has 6 O at 1.93 Å, where Ta had 6 O at 1.97 Å. At a charge of 0, with one unpaired electron and 74% of the atoms' spin on one W and two Rh, it has 6 O at 1.94 Å, where Ta had 6 O at 1.97 Å. At a charge of −1, it has 6 O at 1.93 to 1.97 Å, where Ta had 6 O at 1.97 Å.", "At a charge of 0 the defect can capture a hole from the valence-band top, which frees 2.33 eV. The atoms then move, by 1.4 amu^½ Å in mass-weighted distance, and give 0.40 eV to phonons, so the emission peaks at 1.93 eV. Of that relaxation, 0.19 eV is the correction for the cell's size, mostly for the ions' polarisation beyond it. The motion and its forces are only those within the cell. By the forces that set off that motion, the phonons' mean energy is 59 meV. That makes the band 0.36 eV wide at half its height in the cold, and 0.40 eV at 300 K. The classical barrier to capture and the Huang–Rhys factor are too sensitive to the small forces that were left on the initial structure to be given. Any error in HSE06's gap passes into these energies. Stiff modes rule the phonons' mean energy, so a Huang–Rhys factor made from it would be a lower bound. This isn't the light of a transition within W's own d or f shells, which wasn't calculated. The hole is taken from its band's edge, though by this method it first traps itself in this crystal, by 0.22 eV, which would lower the zero-phonon line by as much. In our tests in GaN, this method's emission peaks were 0.15 to 0.9 eV too low.", "O₂ is taken as no richer than at 1000 K and 1 bar, and all else is at 0 K. With the Fermi level less than 1.04 eV above the valence-band top its energy is below zero, so it would form until it had pushed the Fermi level back.", "The level (0/−1) lies inside r²SCAN's own conduction band, and would leave the gap if it moved with that edge to HSE06's. By this method, the last electron at a charge of −1 is bound hardly more deeply, if at all, than one that traps itself in the perfect crystal, which gains 0.18 eV with its self-interaction avoided. So it may belong or pass to the host, and that charge may not be stable. Each charge's spin was chosen at a k-point that splits degenerate levels, and in PBEsol unless another came close there, so a higher one may be the true one. Only the nearest neighbours are listed, so longer bonds may be left out. In such a compound of Rh and Ta, HSE06's gap may be too wide as well as too narrow, and the levels' depths err with it. The edges' error also passes into the formation energies of charged states, and of those with a shallow or localised carrier.", "Another form of this crystal is 1 meV per atom lower, so this one may be unstable to a distortion that this supercell can't hold."]}, "run_times": {"this_property": ["Our DFT code, HSE06 single point with band energies (10 atoms, 4×4×4 k-mesh, bands at 3 k-points): 24 s on 16 vCPUs (AMD EPYC).", "Our DFT code, r²SCAN single point with band energies (10 atoms, 6×6×6 k-mesh, bands at 4 k-points): 12 s on 4 vCPUs (AMD EPYC).", "Our DFT code, r²SCAN DFPT Γ-point phonons, permittivity and Born charges with their ground state (10 atoms, 5×5×5 k-mesh, further k-points of its own for the field's response): 26 s on 16 vCPUs (AMD EPYC).", "pydefect, finite-size charge corrections, 19 runs: 2 to 3 s each on 4 vCPUs (AMD EPYC), summing to 40 s.", "Our DFT code, r²SCAN single point, 5 runs (60 atoms, 1 k-point): from 20 s to 62 s (both of those: charged cell) on 4 vCPUs (Intel Xeon), summing to 3.3 min.", "Our DFT code, r²SCAN single point with band energies (10 atoms, 6×6×6 k-mesh, bands at 16 k-points): 9 s on 4 vCPUs (Intel Xeon).", "Its runs, timed or not, include those on the perfect crystal, and any on an element, but not those behind its hull of competing phases."]}}